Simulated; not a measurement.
{"material": "amorphous SiO₂/largely crystalline HfO₂ with an oxide layer of 50% Ca and 50% Pb", "family": "dipole layers between amorphous silica and largely crystalline hafnia", "design": {"dopant": "Ca", "codopant": "Pb", "share": 50}, "added_cations_1e14_per_cm2": {"Ca": 3.63, "Pb": 3.63}, "method": "Learned potentials made this structure. NEP89 quenched the two films, and PET-MAD relaxed them, and then, with every mass set to 25 u, melted the middle of the stack at 5000 K, held it at 3200 K for 4.5 ps, cooled it to 1400 K in 9 ps and then to 100 K, and relaxed it. r²SCAN at 500 eV (PAW, Γ point, dipole correction) then relaxed it for up to 12 steps, towards 0.12 eV/Å. Atoms tagged 0 stayed where the potentials put them, and those tagged 2 moved as one body. The undoped stacks' and crystalline oxides' values were calculated beforehand in the DFT code, with the same PAW files. A threshold shift is the vacuum step of a blank, which is the same stack with a layer of HfO₂, less this stack's.", "check_against_measurements": "This method missed its check: for six elements, differences between mean shifts were 0.32 V off, where 0.25 was allowed and predicting no change gives 0.44. That supports a large change's direction, and not its size. The other quantities are unchecked. No measured shift was compared for Ca. No measured shift was compared for Pb.", "limits": "There is no silicon channel, gate metal or fixed charge, and the layer was put at the interface by hand. The potentials have no explicit long-range electrostatics. PET-MAD's energies favour large dipoles more than r²SCAN's do, so it probably exaggerates differences between layers. The slab's free faces can set its gap. The melt's height is fixed by an assumed volume for each oxide, which the added thickness mostly repeats.", "note": "This is one small glass. Its step scatters from glass to glass by 0.6 to 1.2 V, depending on the layer, so only the mean of many is a prediction. A state's shares are as the DFT code divides it among the atoms, and another division would give other shares.", "zero_of_the_shifts": "The blank only adds HfO₂ to HfO₂, which should shift nothing, yet its vacuum step lies 0.26 ± 0.05 V from that of the stack with no layer, for an unknown cause. So the zero of these shifts is unsure by about that much, and those from the blank were mostly more negative than the measured ones.", "threshold_shift_of_all_cells_V": {"mean": -0.841, "standard_error": 0.073, "cells": 128, "mean_from_the_stack_with_no_layer": -0.576}, "r2SCAN": {"vacuum_step_hafnia_less_silica_eV": 1.278, "slab_gap_eV": 2.731, "highest_filled_state_shares": {"O": 0.94, "Si": 0.0, "Hf": 0.05, "Ca": 0.01, "Pb": 0.0}, "lowest_empty_state_shares": {"O": 0.66, "Si": 0.32, "Hf": 0.0, "Ca": 0.03, "Pb": 0.0}, "threshold_shift_V": -3.281, "largest_force_left_eV_per_angstrom": 0.089, "dopants": {"Ca": {"effective_coordination_number": 4.86, "oxygen_bond_angstrom": 2.306, "share_of_its_oxygens_on_Si": 0.43, "share_of_its_oxygens_on_Hf": 0.65}, "Pb": {"effective_coordination_number": 4.19, "oxygen_bond_angstrom": 2.444, "share_of_its_oxygens_on_Si": 0.6, "share_of_its_oxygens_on_Hf": 0.53}}, "Si_O_Si_bridges": 42, "oxygens_on_one_Si": 12, "O_O_bonds": 0}, "structure_from_the_learned_potentials": {"cell_angstrom": [10.5, 10.5, 30.0], "elements": "O O Si O Si Si Si O O O O Si O O O O O O O Si O Si O Si O Si Si O O Si O Si O O O O O Si O O Si O Si Si O O Si O O O O Si Si O O O Si O Si O O O O O O O O Si O Si Si O Hf O O Hf O Hf O O Hf O Hf O O O O O Hf Hf O O Hf O O O O Hf O O Hf O O O O O O O Hf Hf O O O O Hf O Hf O Hf Hf O O Hf Hf Hf O O Hf O O Hf O Hf O O O O Hf O Hf O O O O O Ca O O Pb O O O Ca Pb Ca O Pb Ca Pb O", "tags": "0111000110110110100101010110110110111100010001011111101100011000100111012211111112222121122112112121121111221221212222211222112122222111221121211111111111111111", "positions_angstrom": [[1.367, 3.552, 9.332], [1.202, 5.386, 11.147], [7.708, 5.864, 10.796], [5.37, 3.817, 11.601], [2.68, 0.043, 7.537], [1.785, 3.06, 7.836], [7.221, 2.867, 6.22], [8.671, 1.22, 10.402], [8.466, 6.718, 11.835], [1.906, 1.447, 7.769], [8.951, 9.264, 11.314], [3.466, 8.343, 12.635], [5.672, 4.278, 8.924], [2.546, 9.446, 13.382], [6.122, 10.463, 14.177], [3.459, 10.0, 8.883], [2.679, 3.147, 11.636], [0.466, 3.497, 6.91], [2.461, 7.602, 8.862], [3.413, 2.445, 12.926], [6.526, 1.433, 5.819], [1.239, 6.442, 12.372], [8.234, 2.994, 7.573], [7.944, 10.353, 10.67], [9.153, 5.465, 6.843], [6.75, 3.804, 12.57], [0.225, 10.479, 16.127], [6.089, 9.77, 7.053], [10.225, 6.21, 15.862], [6.053, 0.878, 12.845], [8.081, 5.749, 9.161], [0.049, 9.2, 11.191], [2.222, 1.555, 13.564], [5.876, 3.805, 6.433], [4.542, 1.348, 12.487], [0.551, 7.829, 11.924], [6.057, 6.129, 10.713], [2.18, 4.245, 10.579], [10.291, 7.312, 8.156], [7.688, 7.738, 7.631], [4.943, 3.433, 7.744], [0.367, 0.272, 14.521], [8.811, 6.591, 7.964], [9.366, 3.856, 6.69], [3.839, 0.305, 6.389], [3.734, 8.529, 11.041], [5.399, 0.698, 6.786], [3.536, 5.068, 10.128], [5.069, 8.986, 16.162], [6.844, 4.818, 13.775], [4.827, 8.274, 13.496], [0.817, 5.236, 15.22], [5.759, 8.951, 14.691], [5.242, 8.067, 8.843], [6.938, 7.876, 14.981], [3.864, 3.414, 14.126], [3.756, 8.474, 9.414], [8.5, 3.417, 5.301], [6.584, 8.789, 8.221], [7.811, 4.254, 11.34], [0.577, 5.649, 13.613], [1.533, 9.385, 7.24], [3.312, 3.668, 7.534], [7.314, 9.8, 9.27], [6.944, 2.25, 12.979], [0.505, 9.265, 9.633], [5.182, 1.82, 7.976], [1.447, 0.16, 13.352], [0.192, 8.866, 16.097], [5.101, 4.878, 10.385], [1.046, 8.33, 8.419], [0.714, 10.48, 11.926], [8.356, 9.647, 23.165], [4.858, 0.582, 24.692], [4.959, 6.256, 17.062], [1.452, 10.438, 19.062], [10.425, 9.016, 18.827], [4.803, 5.456, 19.209], [4.875, 9.413, 21.083], [4.792, 6.85, 20.781], [9.899, 2.82, 20.552], [10.103, 5.515, 22.883], [1.351, 4.396, 23.169], [3.106, 0.259, 22.88], [3.104, 5.506, 22.874], [8.164, 8.882, 17.342], [10.106, 0.264, 22.872], [4.886, 1.623, 20.947], [9.663, 7.633, 17.275], [6.606, 6.982, 24.265], [1.354, 0.581, 24.693], [2.337, 5.363, 15.758], [4.822, 0.165, 19.488], [1.351, 3.023, 24.643], [10.038, 6.52, 18.934], [1.549, 0.397, 17.003], [4.851, 3.024, 24.647], [8.223, 5.414, 19.243], [3.103, 2.98, 22.687], [6.534, 6.671, 19.073], [6.592, 2.697, 20.464], [8.353, 5.835, 24.699], [3.078, 6.618, 18.919], [1.356, 3.737, 20.935], [1.319, 6.87, 20.852], [0.193, 1.317, 19.573], [10.104, 8.238, 22.686], [6.605, 8.236, 22.682], [6.6, 8.049, 20.607], [10.105, 6.985, 24.271], [4.855, 5.833, 24.688], [4.817, 4.185, 20.981], [10.106, 2.988, 22.685], [8.322, 4.201, 21.009], [3.106, 6.98, 24.262], [3.105, 8.232, 22.678], [10.106, 1.731, 24.267], [6.607, 0.263, 22.875], [6.606, 1.729, 24.27], [3.252, 2.873, 20.54], [8.288, 1.664, 20.636], [8.356, 0.581, 24.693], [1.355, 9.646, 23.164], [3.105, 1.729, 24.271], [10.11, 7.94, 20.581], [6.345, 1.319, 18.898], [8.354, 8.276, 24.638], [3.038, 7.908, 20.572], [4.854, 8.274, 24.636], [8.357, 3.023, 24.64], [4.854, 4.391, 23.168], [6.606, 5.511, 22.877], [8.355, 4.398, 23.17], [3.218, 9.226, 18.933], [9.497, 0.852, 16.748], [8.33, 9.309, 20.943], [1.357, 8.275, 24.637], [4.856, 9.645, 23.164], [3.024, 1.262, 19.308], [6.525, 7.736, 17.249], [1.357, 5.834, 24.694], [9.66, 3.857, 18.752], [6.6, 2.984, 22.689], [6.111, 9.097, 18.876], [2.772, 6.856, 12.8], [1.345, 5.226, 19.201], [8.347, 6.825, 20.739], [3.339, 3.981, 18.848], [3.072, 7.806, 16.952], [1.417, 9.471, 20.976], [8.037, 6.279, 17.193], [6.556, 4.148, 19.003], [8.45, 6.485, 14.056], [2.564, 2.88, 16.236], [7.557, 2.77, 9.681], [0.456, 3.656, 15.547], [4.628, 5.6, 14.734], [8.373, 0.092, 18.904], [8.965, 3.015, 16.62], [6.621, 0.007, 11.619]]}, "structure_after_r2SCAN": {"cell_angstrom": [10.5, 10.5, 30.0], "elements": "O O Si O Si Si Si O O O O Si O O O O O O O Si O Si O Si O Si Si O O Si O Si O O O O O Si O O Si O Si Si O O Si O O O O Si Si O O O Si O Si O O O O O O O O Si O Si Si O Hf O O Hf O Hf O O Hf O Hf O O O O O Hf Hf O O Hf O O O O Hf O O Hf O O O O O O O Hf Hf O O O O Hf O Hf O Hf Hf O O Hf Hf Hf O O Hf O O Hf O Hf O O O O Hf O Hf O O O O O Ca O O Pb O O O Ca Pb Ca O Pb Ca Pb O", "tags": "0111000110110110100101010110110110111100010001011111101100011000100111012211111112222121122112112121121111221221212222211222112122222111221121211111111111111111", "positions_angstrom": [[1.367, 3.552, 9.332], [1.14, 5.423, 11.1], [7.684, 5.897, 10.795], [5.36, 3.869, 11.594], [2.68, 0.043, 7.537], [1.785, 3.06, 7.836], [7.221, 2.867, 6.22], [8.685, 1.24, 10.313], [8.429, 6.784, 11.811], [1.906, 1.447, 7.769], [8.935, 9.337, 11.328], [3.33, 8.363, 12.6], [5.672, 4.278, 8.924], [2.4, 9.434, 13.377], [6.013, 10.544, 14.107], [3.459, 10.0, 8.883], [2.63, 3.228, 11.684], [0.466, 3.497, 6.91], [2.461, 7.602, 8.862], [3.382, 2.465, 12.939], [6.526, 1.433, 5.819], [1.122, 6.458, 12.352], [8.234, 2.994, 7.573], [7.935, 10.4, 10.649], [9.153, 5.465, 6.843], [6.735, 3.852, 12.571], [-0.179, 10.532, 15.869], [6.089, 9.77, 7.053], [10.142, 6.187, 15.875], [5.993, 0.946, 12.776], [8.081, 5.749, 9.161], [0.027, 9.244, 11.176], [2.208, 1.544, 13.548], [5.876, 3.805, 6.433], [4.495, 1.407, 12.364], [0.482, 7.863, 11.902], [6.038, 6.159, 10.671], [2.148, 4.284, 10.587], [10.291, 7.312, 8.156], [7.688, 7.738, 7.631], [4.943, 3.433, 7.744], [0.146, 0.371, 14.296], [8.811, 6.591, 7.964], [9.366, 3.856, 6.69], [3.839, 0.305, 6.389], [3.633, 8.547, 11.014], [5.399, 0.698, 6.786], [3.514, 5.085, 10.11], [4.785, 9.038, 15.956], [6.862, 4.855, 13.766], [4.748, 8.352, 13.33], [0.707, 5.222, 15.166], [5.599, 9.03, 14.559], [5.242, 8.067, 8.843], [6.777, 7.981, 14.869], [3.908, 3.367, 14.141], [3.756, 8.474, 9.414], [8.5, 3.417, 5.301], [6.584, 8.789, 8.221], [7.796, 4.298, 11.334], [0.411, 5.66, 13.56], [1.533, 9.385, 7.24], [3.312, 3.668, 7.534], [7.314, 9.8, 9.27], [6.922, 2.288, 12.926], [0.505, 9.265, 9.633], [5.182, 1.82, 7.976], [1.364, 0.21, 13.284], [-0.344, 8.925, 15.764], [5.081, 4.905, 10.376], [1.046, 8.33, 8.419], [0.756, 10.54, 11.799], [7.91, 9.698, 22.922], [4.412, 0.634, 24.45], [4.611, 6.32, 16.87], [1.022, 10.477, 18.858], [10.091, 9.013, 18.583], [4.4, 5.52, 18.955], [4.424, 9.452, 20.845], [4.371, 6.891, 20.516], [9.462, 2.851, 20.322], [9.658, 5.566, 22.641], [0.906, 4.447, 22.926], [2.66, 0.31, 22.638], [2.659, 5.558, 22.632], [7.808, 8.924, 17.27], [9.66, 0.316, 22.63], [4.434, 1.664, 20.715], [9.317, 7.69, 17.101], [6.16, 7.034, 24.023], [0.908, 0.632, 24.451], [2.25, 5.405, 15.57], [4.381, 0.206, 19.259], [0.906, 3.074, 24.401], [9.601, 6.555, 18.771], [1.135, 0.376, 16.79], [4.405, 3.076, 24.405], [7.812, 5.452, 19.038], [2.658, 3.032, 22.444], [6.159, 6.712, 18.852], [6.141, 2.746, 20.219], [7.907, 5.886, 24.457], [2.646, 6.661, 18.663], [0.923, 3.766, 20.668], [0.904, 6.914, 20.628], [-0.288, 1.336, 19.31], [9.659, 8.289, 22.444], [6.159, 8.287, 22.44], [6.191, 8.105, 20.38], [9.66, 7.036, 24.029], [4.409, 5.885, 24.446], [4.36, 4.234, 20.71], [9.66, 3.04, 22.443], [7.891, 4.243, 20.758], [2.66, 7.031, 24.019], [2.659, 8.284, 22.436], [9.661, 1.782, 24.024], [6.161, 0.315, 22.633], [6.16, 1.78, 24.028], [2.82, 2.921, 20.312], [7.831, 1.72, 20.403], [7.911, 0.633, 24.45], [0.909, 9.698, 22.922], [2.66, 1.781, 24.029], [9.677, 7.971, 20.371], [5.878, 1.38, 18.653], [7.909, 8.328, 24.396], [2.618, 7.954, 20.342], [4.409, 8.326, 24.394], [7.911, 3.074, 24.398], [4.409, 4.443, 22.926], [6.16, 5.562, 22.634], [7.91, 4.45, 22.928], [2.798, 9.276, 18.693], [9.092, 0.923, 16.442], [7.908, 9.359, 20.684], [0.912, 8.326, 24.395], [4.411, 9.697, 22.922], [2.582, 1.34, 19.032], [6.187, 7.802, 17.069], [0.912, 5.885, 24.452], [9.247, 3.893, 18.524], [6.154, 3.036, 22.447], [5.667, 9.143, 18.659], [2.659, 6.867, 12.772], [0.906, 5.283, 18.963], [7.916, 6.859, 20.554], [2.917, 3.998, 18.546], [2.701, 7.859, 16.718], [0.996, 9.529, 20.742], [7.713, 6.339, 16.918], [6.125, 4.201, 18.751], [8.334, 6.575, 14.077], [2.434, 2.774, 16.402], [7.553, 2.815, 9.715], [0.369, 3.659, 15.543], [4.429, 5.576, 14.65], [7.956, 0.192, 18.685], [8.726, 3.135, 16.351], [6.594, 0.095, 11.55]]}, "run_times": ["melt and quench of 2 cells with the learned potential PET-MAD, 64 runs (160 atoms): 2,418 to 5,605 s each on 4 vCPUs (AMD EPYC, Intel Xeon).", "r²SCAN relaxation, 128 runs (160 atoms): 101 to 1,026 s each on 16 vCPUs (AMD EPYC, Intel Xeon).", "HSE06 single point, 4 runs (160 atoms): 413 to 654 s each on 16 vCPUs (AMD EPYC)."]}